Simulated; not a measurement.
{"material": "amorphous Sc₀.₉Al₀.₁O₁.₅ on GaN", "family": "amorphous insulators on GaN and silicon carbide", "design": {"channel": "GaN", "host": "Sc", "guest": "Al", "share": 0.1, "nitrogen": 0}, "what": "one cell of amorphous Sc₀.₉Al₀.₁O₁.₅", "formula": "Al4Sc38O63", "method": "Quenched from the melt with the learned potential PET-MAD, which also gave the vibrations, and relaxed with its cell in r²SCAN (our DFT code). The gap with vibrations is from one snapshot, so its difference from the gap at rest is noisy. A gap is at Γ. It passes over one filled level for every 20 anions, and up to as many empty ones that are spread over fewer than ten atoms. Our DFT code is version 0.2.0, and VASP is version 6.6.1, in our patched build r10. PET-MAD gives forces in two ways, as the gradient of its energy and by a quicker direct prediction, which needn't agree with it. This cell was quenched with the gradient, and the glasses in the method's own check against measurements with the direct forces. The optical permittivity is from r²SCAN in VASP.", "check_against_measurements": {"summary": "Barriers for holes were compared with 18 photoemission values from three groups, mostly of simple oxides on GaN. A change of insulator within one group's values was 0.63 eV off, against 1.03 eV for predicting no change, but among the metal oxides alone it was hardly better than predicting no change. Barriers for electrons failed the same check (1.6 eV off, no better than no change), and oxynitrides, the interface's own dipole and the other properties are unchecked.", "properties": {"barrier for holes": {"bar": "missed, with an error in a change of 0.63 eV, where 0.5 was allowed and predicting no change gives 1.03", "least_change_taken_as_resolved": "0.65 eV"}}, "failed": {"barrier for electrons": "an error in a change of 1.63 eV, against a bar of 0.50 and 1.60 for predicting no change"}}, "known_limit": "Against 12 measured cases on GaN and SiC, ten of this method's conduction edges were within about 0.8 eV, as often high as low. MgO's was about 3 eV too low, and that of an oxide of Al and Ti 1.5 eV too high. So a change in the barrier for electrons between insulators was no better than predicting none.", "caveats": ["By our own rule, a cell is partly crystallised if its cations' strongest Bragg peak is over half a perfect crystal's. Glassy ones have 0.15 to 0.4 of it, and some lie between.", "The hybrid's gaps of these glasses can miss those of real films by about 2 eV either way. Silica's is 9.9 eV against a measured 8.9 (Afanas'ev and Stesmans, 2000), and MgO's barriers on GaN are 2.3 eV for holes and 0.1 for electrons, against a measured 1.2 and 2.8 (Supardan and colleagues, 2019)."], "quench_ps": 13.8, "partly_crystallised": false, "density_g_cm3": 3.678, "optical_permittivity_zz": 4.176, "gap_ev": {"r2scan": 4.173, "hse06": 5.374, "dielectric_dependent_pbe0": 6.033, "dielectric_dependent_pbe0_with_vibrations": 5.618}, "cations": {"Al": {"anions_around": 4.25, "median_bond_angstrom": 1.783}, "Sc": {"anions_around": 5.895, "median_bond_angstrom": 2.108}}, "largest_force_left_ev_angstrom": 0.051, "structure_from_learned_potential": {"lattice_angstrom": [[10.868, 0.0, 0.0], [0.0, 10.868, 0.0], [0.0, 0.0, 10.868]], "sites_fractional": [["O", 0.9926, 0.6102, 0.2966], ["O", 0.9174, 0.0401, 0.1383], ["O", 0.9158, 0.3975, 0.4335], ["O", 0.5586, 0.6283, 0.8146], ["O", 0.3844, 0.4583, 0.5421], ["O", 0.5571, 0.3521, 0.7863], ["Sc", 0.3137, 0.1185, 0.3877], ["Sc", 0.6839, 0.7411, 0.7128], ["Sc", 0.5946, 0.7615, 0.3973], ["O", 0.3562, 0.9943, 0.5289], ["Sc", 0.2142, 0.8864, 0.9602], ["O", 0.7744, 0.5827, 0.6547], ["O", 0.1776, 0.5052, 0.4483], ["Sc", 0.74, 0.7192, 0.0216], ["Sc", 0.086, 0.1055, 0.1869], ["O", 0.4973, 0.5863, 0.3352], ["Sc", 0.4863, 0.0357, 0.8484], ["Sc", 0.8214, 0.5348, 0.3003], ["O", 0.6879, 0.1656, 0.2074], ["O", 0.361, 0.1612, 0.7689], ["Sc", 0.213, 0.5458, 0.9141], ["Sc", 0.2347, 0.0497, 0.6636], ["Sc", 0.4447, 0.3866, 0.9222], ["O", 0.8651, 0.3882, 0.1802], ["O", 0.9202, 0.8971, 0.3922], ["O", 0.176, 0.0475, 0.0327], ["Sc", 0.2119, 0.4897, 0.6404], ["O", 0.6003, 0.3886, 0.5755], ["O", 0.1874, 0.8055, 0.1304], ["O", 0.4484, 0.3656, 0.2309], ["Al", 0.8785, 0.7799, 0.4997], ["O", 0.1141, 0.2663, 0.0958], ["O", 0.656, 0.9, 0.2835], ["O", 0.9219, 0.1002, 0.6131], ["Sc", 0.1524, 0.7681, 0.709], ["O", 0.2886, 0.6859, 0.6109], ["Sc", 0.7386, 0.0338, 0.6011], ["O", 0.5916, 0.1385, 0.9631], ["O", 0.5975, 0.9251, 0.512], ["Al", 0.7513, 0.424, 0.0602], ["O", 0.4562, 0.0736, 0.233], ["O", 0.3543, 0.2591, 0.0223], ["O", 0.768, 0.6919, 0.411], ["Sc", 0.9972, 0.2505, 0.7242], ["Sc", 0.7113, 0.2452, 0.825], ["Sc", 0.779, 0.4237, 0.5602], ["Al", 0.0855, 0.6349, 0.4229], ["O", 0.5507, 0.8718, 0.771], ["O", 0.7081, 0.568, 0.1487], ["O", 0.8902, 0.7556, 0.1232], ["Sc", 0.028, 0.032, 0.4711], ["O", 0.8526, 0.5125, 0.9591], ["Sc", 0.5212, 0.8988, 0.144], ["Sc", 0.5169, 0.5442, 0.1517], ["O", 0.206, 0.7266, 0.3665], ["O", 0.7351, 0.1418, 0.4522], ["O", 0.5407, 0.7194, 0.0632], ["O", 0.2747, 0.712, 0.8981], ["O", 0.3078, 0.9028, 0.7582], ["O", 0.7064, 0.9082, 0.0562], ["O", 0.5263, 0.6922, 0.5629], ["O", 0.2273, 0.2674, 0.3075], ["Sc", 0.5935, 0.0623, 0.3683], ["Sc", 0.4331, 0.856, 0.6163], ["O", 0.5912, 0.3943, 0.0411], ["O", 0.805, 0.729, 0.8499], ["O", 0.0845, 0.3413, 0.8713], ["O", 0.4185, 0.8253, 0.2897], ["Sc", 0.5256, 0.2164, 0.1306], ["O", 0.3331, 0.4656, 0.7882], ["Sc", 0.197, 0.1947, 0.9296], ["Sc", 0.4872, 0.2406, 0.6406], ["O", 0.4156, 0.9249, 0.9859], ["Sc", 0.0537, 0.6798, 0.1421], ["O", 0.8194, 0.8609, 0.6321], ["O", 0.8352, 0.3438, 0.7205], ["O", 0.9892, 0.1742, 0.3448], ["Sc", 0.9861, 0.377, 0.0244], ["Sc", 0.7741, 0.0846, 0.0257], ["O", 0.1873, 0.9931, 0.3095], ["O", 0.6094, 0.1236, 0.7047], ["Sc", 0.962, 0.9713, 0.7622], ["O", 0.0074, 0.694, 0.549], ["Sc", 0.8179, 0.2551, 0.3203], ["O", 0.0934, 0.9243, 0.6178], ["O", 0.3596, 0.5076, 0.0442], ["O", 0.1006, 0.1065, 0.7922], ["O", 0.0974, 0.3535, 0.6184], ["O", 0.0915, 0.587, 0.7679], ["Sc", 0.5174, 0.3932, 0.404], ["Sc", 0.8975, 0.5762, 0.7944], ["Sc", 0.2703, 0.3653, 0.1576], ["Sc", 0.4537, 0.7533, 0.8998], ["O", 0.8092, 0.2787, 0.9825], ["Al", 0.2565, 0.8478, 0.2736], ["Sc", 0.8346, 0.8992, 0.2225], ["O", 0.0631, 0.848, 0.857], ["O", 0.698, 0.4063, 0.3656], ["O", 0.1077, 0.5198, 0.0672], ["Sc", 0.347, 0.6213, 0.4459], ["Sc", 0.5063, 0.5177, 0.6774], ["O", 0.4738, 0.208, 0.4535], ["Sc", 0.0929, 0.3178, 0.4347], ["O", 0.8248, 0.0773, 0.8407], ["O", 0.1723, 0.1519, 0.5145]]}, "structure_after_r2scan": {"lattice_angstrom": [[10.768, -0.185, 0.091], [-0.185, 10.76, 0.007], [0.091, 0.007, 11.009]], "sites_fractional": [["O", 0.9939, 0.6088, 0.2953], ["O", 0.9213, 0.0514, 0.1434], ["O", 0.9164, 0.3968, 0.433], ["O", 0.5469, 0.6075, 0.824], ["O", 0.383, 0.4632, 0.5385], ["O", 0.5574, 0.343, 0.7827], ["Sc", 0.313, 0.1183, 0.3869], ["Sc", 0.6791, 0.7368, 0.7184], ["Sc", 0.5952, 0.7648, 0.3991], ["O", 0.3555, 0.9942, 0.5316], ["Sc", 0.2135, 0.887, 0.9608], ["O", 0.7549, 0.5757, 0.6543], ["O", 0.1767, 0.5055, 0.4475], ["Sc", 0.7502, 0.7226, 0.024], ["Sc", 0.097, 0.1111, 0.1898], ["O", 0.4998, 0.589, 0.3372], ["Sc", 0.4822, 0.026, 0.8488], ["Sc", 0.8187, 0.5369, 0.302], ["O", 0.6858, 0.1704, 0.2054], ["O", 0.3614, 0.1556, 0.7702], ["Sc", 0.2042, 0.5369, 0.9061], ["Sc", 0.2328, 0.0512, 0.6631], ["Sc", 0.4577, 0.4144, 0.9147], ["O", 0.8673, 0.3907, 0.1808], ["O", 0.9166, 0.8986, 0.3968], ["O", 0.1868, 0.0519, 0.0317], ["Sc", 0.2104, 0.4904, 0.6384], ["O", 0.5959, 0.3812, 0.5711], ["O", 0.192, 0.8051, 0.1308], ["O", 0.4481, 0.3702, 0.2274], ["Al", 0.8749, 0.7774, 0.5019], ["O", 0.1189, 0.2666, 0.0896], ["O", 0.6585, 0.9037, 0.2838], ["O", 0.9199, 0.1014, 0.6145], ["Sc", 0.1499, 0.7687, 0.7159], ["O", 0.2847, 0.6929, 0.6077], ["Sc", 0.736, 0.0314, 0.594], ["O", 0.5918, 0.1309, 0.9646], ["O", 0.5935, 0.9275, 0.5094], ["Al", 0.7569, 0.4278, 0.0625], ["O", 0.4543, 0.0746, 0.2298], ["O", 0.3598, 0.2768, 0.0126], ["O", 0.7649, 0.6909, 0.4114], ["Sc", 0.9935, 0.2506, 0.7303], ["Sc", 0.7081, 0.2418, 0.8309], ["Sc", 0.7773, 0.4168, 0.5587], ["Al", 0.0818, 0.6322, 0.4229], ["O", 0.5428, 0.8581, 0.7764], ["O", 0.7141, 0.5706, 0.1506], ["O", 0.8992, 0.7617, 0.1256], ["Sc", 0.0276, 0.0324, 0.4739], ["O", 0.8643, 0.5177, 0.964], ["Sc", 0.5267, 0.8989, 0.1426], ["Sc", 0.5215, 0.5476, 0.1552], ["O", 0.2051, 0.7268, 0.3669], ["O", 0.7335, 0.1467, 0.4516], ["O", 0.5509, 0.7205, 0.0665], ["O", 0.2636, 0.7101, 0.8914], ["O", 0.303, 0.9075, 0.7601], ["O", 0.7151, 0.91, 0.0611], ["O", 0.5265, 0.692, 0.5675], ["O", 0.2247, 0.2627, 0.2979], ["Sc", 0.5912, 0.0665, 0.364], ["Sc", 0.4272, 0.8524, 0.6201], ["O", 0.5968, 0.3986, 0.0379], ["O", 0.8009, 0.7215, 0.8485], ["O", 0.088, 0.3473, 0.8716], ["O", 0.4204, 0.8243, 0.2889], ["Sc", 0.5224, 0.2197, 0.123], ["O", 0.3293, 0.4649, 0.7826], ["Sc", 0.2042, 0.1987, 0.924], ["Sc", 0.4903, 0.2294, 0.6414], ["O", 0.4156, 0.9139, 0.988], ["Sc", 0.0567, 0.6753, 0.141], ["O", 0.8124, 0.8573, 0.6324], ["O", 0.8359, 0.3547, 0.727], ["O", 0.9902, 0.1733, 0.3482], ["Sc", 0.9884, 0.3733, 0.0274], ["Sc", 0.7786, 0.0892, 0.0303], ["O", 0.1872, 0.9906, 0.3102], ["O", 0.6121, 0.1147, 0.7075], ["Sc", 0.9584, 0.9699, 0.7641], ["O", 0.9987, 0.6869, 0.5467], ["Sc", 0.8212, 0.2552, 0.3178], ["O", 0.0876, 0.923, 0.6214], ["O", 0.3678, 0.5259, 0.0397], ["O", 0.0992, 0.1092, 0.7919], ["O", 0.0947, 0.3496, 0.6169], ["O", 0.0841, 0.5842, 0.7646], ["Sc", 0.5136, 0.393, 0.4023], ["Sc", 0.8879, 0.5622, 0.7898], ["Sc", 0.2714, 0.3731, 0.1496], ["Sc", 0.4486, 0.7356, 0.9129], ["O", 0.8099, 0.2828, 0.9841], ["Al", 0.2585, 0.8478, 0.2726], ["Sc", 0.8396, 0.9035, 0.2251], ["O", 0.0583, 0.8508, 0.8598], ["O", 0.697, 0.4044, 0.3663], ["O", 0.1179, 0.5139, 0.072], ["Sc", 0.3454, 0.6255, 0.4433], ["Sc", 0.5114, 0.5161, 0.667], ["O", 0.4731, 0.207, 0.4505], ["Sc", 0.0938, 0.3169, 0.434], ["O", 0.8306, 0.0845, 0.846], ["O", 0.1759, 0.1537, 0.5128]]}, "run_times": ["r²SCAN and HSE06 on the channel's crystal in our DFT code (4 atoms): 11 s on 16 vCPUs (Intel Xeon).", "melt and quench of the insulator on the channel with PET-MAD, 10 runs (292 atoms): 810 to 1,954 s each on 16 vCPUs (AMD EPYC, Intel Xeon).", "r²SCAN relaxation of the stack in our DFT code, 10 runs (382 atoms): 311 to 629 s each on 16 vCPUs (AMD EPYC, Intel Xeon).", "melt, quench and vibrations of the glass with PET-MAD, on its energy's gradient, 6 runs (105 atoms): 2,249 to 2,988 s each on 4 vCPUs (Intel Xeon).", "r²SCAN relaxation of the glass in our DFT code, 6 runs (105 atoms): 82 to 464 s each on 16 vCPUs (AMD EPYC, Intel Xeon).", "levels of the glass in our DFT code, once with HSE06 and twice with dielectric-dependent PBE0, 6 runs (105 atoms): 220 to 344 s each on 16 vCPUs (AMD EPYC)."]}